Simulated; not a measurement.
{"formula": "CaNiGaSi", "space_group": "R3m", "property": "Bader charges", "method": {"name": "r²SCAN, with Bader's analysis of the density", "program": "our DFT code", "known_error": "In our tests on over 100 crystals, our DFT code's and VASP's mean charges of an element differed by 0.01 e in the median, and by about 0.3 e at most, in perchlorates, where our DFT code's match a calculation with all the electrons."}, "notes": ["A Bader charge is not an oxidation state: in a salt it's usually smaller, and in an alloy it also counts how the atoms share the space.", "Our own script averages the atoms' charges, and gives any maximum of the density on a bond between two like atoms of a non-metal or metalloid to those atoms.", "Electrons between the atoms, as in an electride, count as an atom's unless the density has a maximum there."], "values": {"mean_charges_e": {"Ca": 1.38, "Ni": -0.8, "Ga": -0.25, "Si": -0.33}, "mean_basin_volumes_Å3": {"Ca": 14.6, "Ni": 17.3, "Ga": 22.0, "Si": 19.7}}, "structure": {"cell": {"a": 3.961, "c": 16.242}, "sites": [["Ca", "3a", 0, 0, 0], ["Ni", "3a", 0, 0, 0.1929], ["Ga", "3a", 0, 0, 0.7964], ["Si", "3a", 0, 0, 0.5412]], "relaxed_in": "r²SCAN", "starting_structure": "a calculated one from the Alexandria database"}, "ground_state": {"method": "r²SCAN", "program": "our DFT code", "energy_above_hull_meV_per_atom": 100, "magnetic_order": "none"}, "run_times": {"this_property": ["Our DFT code, r²SCAN single point with Bader charges (4 atoms, 3,136 k-points): 17 s on 4 vCPUs (AMD EPYC)."]}}